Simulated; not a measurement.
{"formula": "Ni(SeO3)2", "space_group": "P2_1/c", "property": "spin–orbit splittings at the band edges", "method": {"name": "r²SCAN with spin–orbit coupling", "program": "dft", "known_error": "In our tests on 11 semiconductors with no atom heavier than tellurium, r²SCAN's split-off energies were typically 5% under the measured ones (in Carrier and Wei, arXiv:cond-mat/0403409), while its gaps are usually too narrow, and its spin splittings have had only one test against measurement (Sakano et al., arXiv:1205.3005)."}, "notes": ["The bands, and so the gap, were made self-consistent with spin–orbit coupling, with no atom moved.", "The crystal has an inversion, which with time reversal keeps every level twofold, so no band's spins are split.", "Coordinates of k are in the reciprocal axes of the conventional cell.", "The remaining notes are on the crystal's structure and ground state.", "In a compound of low-spin Fe, Co or Ni without moments, the gap in r²SCAN+U can be too wide as well as too narrow."], "structure": {"cell": {"a": 4.991, "b": 6.59, "c": 8.64, "beta": 124.47}, "sites": [["Ni", "2a", 0, 0, 0], ["Se", "4e", 0.3153, 0.1722, 0.8003], ["O", "4e", 0.1952, 0.0774, 0.2492], ["O", "4e", 0.2761, 0.7251, 0.5799], ["O", "4e", 0.3035, 0.1618, 0.9977]], "relaxed_in": "r²SCAN+U (U = 2.4 eV on Ni)", "starting_structure": "a guess, made by putting other elements into another crystal's structure, and relaxing or resizing it with learned potentials"}, "values": {"r²SCAN_gap_without_the_coupling_eV": 1.27, "r²SCAN_gap_with_the_coupling_eV": 1.27, "valence_top_at": "near k = (0, 0.46, 0)", "conduction_bottom_at": "zone-boundary point k = (0.5, 0.5, −0.5)", "valence_spin_splitting_meV": 0, "valence_spin_splitting_coefficient_α_eV_Å": 0, "conduction_spin_splitting_meV": 0, "conduction_spin_splitting_coefficient_α_eV_Å": 0}, "ground_state": {"method": "r²SCAN+U", "program": "dft", "energy_above_hull_meV_per_atom": 117, "magnetic_order": "none"}, "notes_on_the_results": {"notes": ["Without the coupling, neither edge is a threefold level that lies clear of the other bands, so no split-off energy is given."]}, "run_times": {"this_property": ["r²SCAN single point (18 atoms, 48 k-points): 9 s on 4 vCPUs (AMD EPYC).", "r²SCAN single point (18 atoms, 160 k-points): 10 s on 16 vCPUs (AMD EPYC).", "r²SCAN single point with band energies (18 atoms, 48 k-points, bands at 113 k-points): 11 s on 16 vCPUs (AMD EPYC).", "r²SCAN single point with band energies, 2 runs (18 atoms, 48 k-points): 17 s (bands at 10 k-points) and 20 s (bands at 35 k-points) on 4 vCPUs (AMD EPYC).", "r²SCAN+SOC single point with band energies (18 atoms, 48 k-points, with a search for the band edges over many further k-points): 21 s on 16 vCPUs (AMD EPYC).", "Together these used 14 vCPU-minutes."]}}